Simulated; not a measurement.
{"material": "amorphous SiO₂/largely crystalline HfO₂ with an oxide layer of 50% Sm and 50% Sr", "family": "dipole layers between amorphous silica and largely crystalline hafnia", "design": {"dopant": "Sm", "codopant": "Sr", "share": 50}, "added_cations_1e14_per_cm2": {"Sm": 3.63, "Sr": 3.63}, "method": "Learned potentials made this structure. NEP89 quenched the two films, and PET-MAD relaxed them, and then, with every mass set to 25 u, melted the middle of the stack at 5000 K, held it at 3200 K for 4.5 ps, cooled it to 1400 K in 9 ps and then to 100 K, and relaxed it. r²SCAN in our DFT code at 500 eV (PAW, Γ point, dipole correction) then relaxed it for up to 12 steps, towards 0.12 eV/Å. Atoms tagged 0 stayed where the potentials put them, and those tagged 2 moved as one body. The undoped stacks' and crystalline oxides' values were calculated beforehand in our DFT code, with the same PAW files. A threshold shift is the vacuum step of a blank, which is the same stack with a layer of HfO₂, less this stack's. The learned potential is poor for open 4f shells, so it melted Y in place of Sm, and only the DFT relaxation tells the two apart. There Sm is trivalent, with its 4f electrons held in the core, so their levels are left out of the gap.", "check_against_measurements": "This method missed its check: for six elements, differences between mean shifts were 0.32 V off, where 0.25 was allowed and predicting no change gives 0.44. That supports a large change's direction, and not its size. The other quantities are unchecked. No measured shift was compared for Sm. Measured with Sr alone, in other stacks: the most negative of five caps of unknown dose (Kirsch et al., Applied Physics Letters, 2008), whose shifts were 0.25 to 0.6 V in size (Sivasubramani et al., VLSI Symposium 2007).", "limits": "There is no silicon channel, gate metal or fixed charge, and the layer was put at the interface by hand. The potentials have no explicit long-range electrostatics. PET-MAD's energies favour large dipoles more than r²SCAN's do, so it probably exaggerates differences between layers. The slab's free faces can set its gap. The melt's height is fixed by an assumed volume for each oxide, which the added thickness mostly repeats.", "note": "This is one small glass. Its step scatters from glass to glass by 0.6 to 1.2 V, depending on the layer, so only the mean of many is a prediction. A state's shares are as our DFT code divides it among the atoms, and another division would give other shares.", "caution": "Some of these results are doubtful; see the notes after them.", "zero_of_the_shifts": "The blank only adds HfO₂ to HfO₂, which should shift nothing, yet its vacuum step lies 0.26 ± 0.05 V from that of the stack with no layer, for an unknown cause. So the zero of these shifts is unsure by about that much, and those from the blank were mostly more negative than the measured ones.", "threshold_shift_of_all_cells_V": {"mean": -0.923, "standard_error": 0.067, "cells": 128, "mean_from_the_stack_with_no_layer": -0.659}, "r2SCAN": {"vacuum_step_hafnia_less_silica_eV": -0.622, "slab_gap_eV": 4.532, "highest_filled_state_shares": {"O": 0.95, "Si": 0.0, "Hf": 0.05, "Sr": 0.0, "Sm": 0.0}, "lowest_empty_state_shares": {"O": 0.4, "Si": 0.0, "Hf": 0.6, "Sr": 0.0, "Sm": 0.0}, "threshold_shift_V": -1.239, "largest_force_left_eV_per_angstrom": 0.1, "dopants": {"Sm": {"effective_coordination_number": 5.46, "oxygen_bond_angstrom": 2.341, "share_of_its_oxygens_on_Si": 0.7, "share_of_its_oxygens_on_Hf": 0.4}, "Sr": {"effective_coordination_number": 5.08, "oxygen_bond_angstrom": 2.546, "share_of_its_oxygens_on_Si": 0.74, "share_of_its_oxygens_on_Hf": 0.37}}, "Si_O_Si_bridges": 39, "oxygens_on_one_Si": 18, "O_O_bonds": 0}, "structure_from_the_learned_potentials": {"cell_angstrom": [10.5, 10.5, 29.0], "elements": "O O O O Si O Si O O O O O Si O O Si Si Si O Si Si O O O Si O Si O O Si O O O Si O O O O O Si Si O O Si O O O O O Si Si O O O O O O Si Si O Si O O O Si Si O O Si O O Si O Hf Hf O O O O O O O O O O O O Hf O O Hf Hf O O O Hf Hf O O Hf O Hf Hf O Hf Hf Hf Hf O O Hf O Hf O O O O O O O O O O Hf O O O O Hf Hf Hf Hf O O O O Hf O Hf O O Hf O O Sr O Sr O Sm O O O Sr O Sr Sm O O O Sm O Sm", "tags": "010011110010000101000110111100010010000011101100100010111111000110101101212112222211122112221222111211121121112222121111211121222112122222212111111111111111111111", "positions_angstrom": [[7.958, 3.794, 7.709], [6.206, 8.495, 10.115], [5.118, 6.359, 5.409], [9.864, 5.05, 6.158], [2.861, 9.775, 9.516], [0.796, 2.841, 9.848], [3.103, 5.008, 10.843], [10.13, 10.444, 14.218], [9.252, 0.925, 7.86], [0.346, 1.408, 5.728], [4.664, 5.042, 11.337], [6.62, 9.999, 7.723], [1.799, 3.466, 8.672], [5.679, 4.941, 7.498], [5.818, 0.955, 5.55], [9.354, 6.537, 16.244], [1.825, 1.175, 6.405], [2.615, 1.512, 15.769], [1.164, 7.209, 6.616], [4.845, 2.131, 6.101], [5.746, 4.946, 5.865], [6.215, 3.537, 9.836], [4.542, 2.567, 12.148], [1.703, 10.051, 6.411], [1.015, 1.333, 10.454], [8.922, 1.244, 12.212], [7.268, 7.904, 11.255], [6.763, 3.795, 12.504], [5.318, 7.782, 7.739], [0.31, 5.913, 7.19], [3.46, 8.271, 6.064], [2.642, 6.516, 10.474], [8.858, 8.914, 8.89], [5.643, 9.071, 8.672], [2.688, 9.01, 10.949], [2.117, 8.838, 8.489], [7.311, 4.863, 5.4], [4.976, 3.59, 5.349], [1.847, 2.175, 7.693], [2.095, 8.552, 6.891], [9.52, 7.547, 9.465], [9.377, 5.113, 15.446], [8.062, 9.207, 11.864], [9.296, 1.217, 6.231], [10.249, 6.459, 17.669], [3.075, 4.019, 9.517], [4.357, 10.012, 8.99], [9.771, 6.56, 8.215], [8.401, 6.933, 10.507], [6.4, 3.652, 8.182], [5.002, 7.804, 6.139], [8.697, 2.614, 5.655], [10.347, 0.281, 10.065], [8.28, 0.032, 5.682], [7.724, 0.539, 10.069], [6.392, 0.576, 12.595], [0.363, 7.776, 10.303], [9.006, 0.036, 9.181], [7.694, 0.309, 11.7], [1.346, 7.572, 12.718], [6.719, 10.214, 6.086], [3.318, 1.574, 5.827], [5.481, 2.404, 7.611], [1.454, 1.267, 11.992], [9.533, 1.351, 13.703], [8.514, 4.124, 6.213], [2.367, 0.764, 9.721], [6.064, 8.851, 5.461], [5.572, 3.647, 11.398], [6.779, 7.037, 12.507], [1.253, 4.799, 7.922], [1.72, 7.65, 11.185], [6.364, 2.558, 21.828], [8.825, 9.653, 19.4], [7.829, 2.555, 23.22], [9.947, 7.74, 15.333], [7.556, 2.402, 17.514], [1.111, 6.058, 21.831], [1.111, 9.562, 21.827], [1.114, 2.561, 21.837], [9.087, 9.571, 21.63], [3.875, 7.812, 23.586], [4.847, 0.75, 19.806], [1.094, 1.9, 16.226], [7.838, 6.888, 16.711], [6.681, 4.303, 23.65], [3.838, 9.572, 21.631], [1.089, 8.141, 18.12], [10.111, 2.498, 18.064], [3.873, 4.31, 23.597], [5.251, 7.806, 22.121], [7.834, 6.055, 23.219], [7.896, 4.587, 18.791], [1.436, 7.81, 23.639], [9.089, 2.559, 21.638], [5.245, 0.808, 22.12], [6.315, 4.141, 17.501], [3.799, 8.639, 14.093], [5.684, 8.138, 15.918], [10.495, 0.811, 22.122], [2.101, 1.88, 19.48], [4.141, 9.51, 15.884], [3.771, 9.387, 19.569], [6.686, 7.806, 23.646], [6.376, 7.811, 17.881], [6.165, 0.826, 18.027], [7.834, 9.56, 23.216], [3.784, 2.788, 19.507], [10.136, 0.794, 19.956], [7.455, 9.676, 17.729], [2.583, 6.058, 23.216], [6.361, 9.557, 21.831], [2.582, 2.559, 23.225], [9.121, 4.31, 23.593], [2.871, 4.475, 18.935], [1.43, 0.808, 23.649], [2.736, 7.457, 19.065], [5.19, 4.289, 20.071], [10.078, 4.325, 20.07], [7.6, 0.878, 19.575], [9.12, 0.807, 23.595], [10.374, 7.825, 19.934], [3.106, 0.708, 17.084], [9.178, 6.07, 19.501], [6.678, 0.808, 23.645], [1.913, 9.777, 19.059], [3.872, 0.811, 23.593], [1.433, 4.312, 23.651], [10.498, 7.811, 22.118], [8.806, 2.652, 19.476], [4.013, 5.937, 19.494], [10.497, 4.307, 22.125], [5.123, 7.824, 19.968], [9.088, 6.061, 21.634], [9.126, 7.812, 23.587], [3.841, 6.056, 21.634], [2.582, 9.563, 23.215], [3.838, 2.563, 21.639], [5.246, 4.304, 22.125], [6.312, 4.128, 15.544], [6.362, 6.054, 21.834], [1.001, 0.965, 18.239], [2.209, 8.544, 16.445], [7.855, 7.699, 19.36], [7.975, 9.474, 15.314], [10.184, 9.688, 17.853], [5.07, 6.577, 14.133], [5.041, 2.641, 17.897], [9.514, 3.007, 16.071], [5.356, 5.98, 17.913], [2.651, 0.345, 14.592], [3.425, 2.721, 15.028], [8.617, 5.242, 12.907], [4.918, 9.422, 17.924], [4.003, 0.002, 12.429], [6.005, 2.32, 14.285], [5.628, 0.536, 15.81], [8.252, 1.675, 14.733], [10.404, 2.737, 13.87], [1.228, 8.886, 14.446], [2.143, 4.562, 12.046], [2.096, 2.868, 13.216]]}, "structure_after_r2SCAN": {"cell_angstrom": [10.5, 10.5, 29.0], "elements": "O O O O Si O Si O O O O O Si O O Si Si Si O Si Si O O O Si O Si O O Si O O O Si O O O O O Si Si O O Si O O O O O Si Si O O O O O O Si Si O Si O O O Si Si O O Si O O Si O Hf Hf O O O O O O O O O O O O Hf O O Hf Hf O O O Hf Hf O O Hf O Hf Hf O Hf Hf Hf Hf O O Hf O Hf O O O O O O O O O O Hf O O O O Hf Hf Hf Hf O O O O Hf O Hf O O Hf O O Sr O Sr O Sm O O O Sr O Sr Sm O O O Sm O Sm", "tags": "010011110010000101000110111100010010000011101100100010111111000110101101212112222211122112221222111211121121112222121111211121222112122222212111111111111111111111", "positions_angstrom": [[7.958, 3.794, 7.709], [6.225, 8.574, 10.122], [5.118, 6.359, 5.409], [9.864, 5.05, 6.158], [2.852, 9.796, 9.5], [0.808, 2.856, 9.852], [3.188, 5.134, 10.647], [10.289, 10.937, 14.083], [9.252, 0.925, 7.86], [0.346, 1.408, 5.728], [4.751, 5.22, 11.09], [6.62, 9.999, 7.723], [1.799, 3.466, 8.672], [5.679, 4.941, 7.498], [5.818, 0.955, 5.55], [9.566, 7.062, 15.969], [1.825, 1.175, 6.405], [2.952, 2.052, 15.606], [1.164, 7.209, 6.616], [4.845, 2.131, 6.101], [5.746, 4.946, 5.865], [6.276, 3.548, 9.795], [4.609, 2.788, 12.042], [1.703, 10.051, 6.411], [1.033, 1.344, 10.451], [8.975, 1.456, 12.026], [7.315, 8.039, 11.255], [6.831, 4.066, 12.361], [5.318, 7.782, 7.739], [0.31, 5.913, 7.19], [3.46, 8.271, 6.064], [2.699, 6.63, 10.249], [8.858, 8.914, 8.89], [5.643, 9.071, 8.672], [2.671, 9.078, 10.944], [2.117, 8.838, 8.489], [7.311, 4.863, 5.4], [4.976, 3.59, 5.349], [1.847, 2.175, 7.693], [2.095, 8.552, 6.891], [9.536, 7.558, 9.463], [9.576, 5.666, 15.142], [8.145, 9.354, 11.804], [9.296, 1.217, 6.231], [10.488, 6.946, 17.37], [3.128, 4.036, 9.406], [4.357, 10.012, 8.99], [9.771, 6.56, 8.215], [8.407, 7.003, 10.52], [6.4, 3.652, 8.182], [5.002, 7.804, 6.139], [8.697, 2.614, 5.655], [10.39, 0.266, 10.039], [8.28, 0.032, 5.682], [7.741, 0.599, 9.986], [6.494, 0.753, 12.532], [0.373, 7.78, 10.305], [9.032, 0.034, 9.17], [7.761, 0.459, 11.619], [1.491, 7.549, 12.666], [6.719, 10.214, 6.086], [3.318, 1.574, 5.827], [5.481, 2.404, 7.611], [1.497, 1.306, 11.979], [9.568, 1.745, 13.502], [8.514, 4.124, 6.213], [2.394, 0.8, 9.702], [6.064, 8.851, 5.461], [5.638, 3.842, 11.296], [6.835, 7.22, 12.524], [1.253, 4.799, 7.922], [1.782, 7.66, 11.12], [6.628, 3.063, 21.517], [9.066, 10.151, 19.128], [8.093, 3.06, 22.91], [10.16, 8.28, 15.101], [7.764, 2.892, 17.35], [1.375, 6.563, 21.52], [1.375, 10.067, 21.517], [1.378, 3.066, 21.527], [9.351, 10.076, 21.32], [4.139, 8.317, 23.276], [5.083, 1.244, 19.531], [1.387, 2.446, 15.845], [8.067, 7.432, 16.463], [6.945, 4.808, 23.339], [4.102, 10.077, 21.321], [1.297, 8.645, 17.832], [10.365, 2.97, 17.768], [4.137, 4.815, 23.287], [5.515, 8.311, 21.811], [8.098, 6.56, 22.909], [8.168, 5.106, 18.479], [1.7, 8.316, 23.329], [9.353, 3.064, 21.328], [5.509, 1.313, 21.809], [6.508, 4.646, 17.351], [3.942, 9.041, 13.886], [5.897, 8.64, 15.689], [10.759, 1.316, 21.812], [2.322, 2.37, 19.18], [4.34, 9.976, 15.645], [3.966, 9.882, 19.283], [6.95, 8.311, 23.335], [6.597, 8.32, 17.671], [6.387, 1.304, 17.804], [8.098, 10.064, 22.906], [3.993, 3.28, 19.215], [10.388, 1.298, 19.655], [7.669, 10.157, 17.505], [2.847, 6.563, 22.906], [6.625, 10.062, 21.521], [2.846, 3.064, 22.914], [9.385, 4.815, 23.283], [3.096, 4.973, 18.657], [1.693, 1.313, 23.338], [2.966, 7.965, 18.759], [5.462, 4.797, 19.722], [10.335, 4.819, 19.762], [7.853, 1.351, 19.35], [9.384, 1.312, 23.284], [10.632, 8.317, 19.633], [3.306, 1.184, 16.909], [9.442, 6.566, 19.205], [6.942, 1.313, 23.335], [2.107, 10.261, 18.795], [4.135, 1.316, 23.283], [1.697, 4.817, 23.341], [10.762, 8.316, 21.807], [9.069, 3.125, 19.197], [4.224, 6.445, 19.19], [10.761, 4.812, 21.815], [5.369, 8.315, 19.661], [9.352, 6.566, 21.323], [9.389, 8.317, 23.276], [4.105, 6.561, 21.323], [2.846, 10.068, 22.904], [4.102, 3.068, 21.329], [5.51, 4.809, 21.814], [6.632, 4.642, 15.395], [6.626, 6.559, 21.524], [1.235, 1.448, 17.929], [2.427, 9.075, 16.179], [8.106, 8.184, 19.106], [8.128, 9.896, 15.082], [10.406, 10.192, 17.559], [5.232, 6.89, 14.236], [5.238, 3.107, 17.608], [9.578, 3.534, 15.821], [5.542, 6.495, 17.59], [3.081, 0.919, 14.379], [3.758, 3.288, 14.928], [8.732, 5.452, 12.742], [5.119, 9.897, 17.67], [4.184, 0.278, 12.138], [6.03, 2.734, 14.188], [5.847, 0.976, 15.695], [8.321, 2.047, 14.545], [10.334, 3.2, 13.52], [1.443, 9.321, 14.11], [2.207, 4.725, 11.831], [2.136, 3.084, 13.155]]}, "notes_on_the_results": {"known_limit": "Where our DFT code holds a lanthanide's 4f shell in the core, it uses pslibrary's PAW files with an added f projector. That projector was set by agreement with VASP, so a repeat in VASP isn't wholly independent. "}, "run_times": ["melt and quench of 2 cells with the learned potential PET-MAD, 64 runs (162 atoms): 2,085 to 5,682 s each on 4 vCPUs (AMD EPYC, Intel Xeon).", "r²SCAN relaxation in our DFT code, 128 runs (162 atoms): 158 to 825 s each on 16 vCPUs (AMD EPYC, Intel Xeon).", "HSE06 single point in our DFT code, 4 runs (162 atoms): 717 to 1,024 s each on 16 vCPUs (Intel Xeon)."]}